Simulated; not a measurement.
{"formula": "Li2InAsS4", "space_group": "Imma", "property": "spin–orbit splittings at the band edges", "method": {"name": "r²SCAN with spin–orbit coupling", "program": "dft", "known_error": "In our tests on 11 semiconductors with no atom heavier than tellurium, r²SCAN's split-off energies were typically 5% under the measured ones (in Carrier and Wei, arXiv:cond-mat/0403409), while its gaps are usually too narrow, and its spin splittings have had only one test against measurement (Sakano et al., arXiv:1205.3005)."}, "notes": ["The bands, and so the gap, were made self-consistent with spin–orbit coupling, with no atom moved.", "The crystal has an inversion, which with time reversal keeps every level twofold, so no band's spins are split.", "Coordinates of k are in the reciprocal axes of the conventional cell.", "The remaining notes are on the crystal's structure and ground state.", "The gap in r²SCAN is typically 20 to 30% too narrow, by our tests."], "structure": {"cell": {"a": 7.42, "b": 7.487, "c": 10.528}, "sites": [["Li", "4a", 0, 0, 0], ["Li", "4c", 0.25, 0.25, 0.25], ["In", "4b", 0, 0, 0.5], ["As", "4d", 0.25, 0.25, 0.75], ["S", "8h", 0, 0.0076, 0.7505], ["S", "8i", 0.2472, 0.25, 0.5036]], "relaxed_in": "r²SCAN", "starting_structure": "a calculated one from the Alexandria database"}, "values": {"r²SCAN_gap_without_the_coupling_eV": 1.46, "r²SCAN_gap_with_the_coupling_eV": 1.46, "valence_top_at": "zone-boundary point k = (0, 0, 1)", "conduction_bottom_at": "Γ", "valence_spin_splitting_meV": 0, "valence_spin_splitting_coefficient_α_eV_Å": 0, "conduction_spin_splitting_meV": 0, "conduction_spin_splitting_coefficient_α_eV_Å": 0}, "ground_state": {"method": "r²SCAN", "program": "dft", "energy_above_hull_meV_per_atom": 77, "magnetic_order": "none"}, "notes_on_the_results": {"notes": ["Without the coupling, neither edge is a threefold level that lies clear of the other bands, so no split-off energy is given."]}, "run_times": {"this_property": ["r²SCAN+SOC single point with band energies (16 atoms, 3×3×3 k-mesh, with a search for the band edges over many further k-points): 14 s on 16 vCPUs (Intel Xeon)."]}}